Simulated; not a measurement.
{"formula": "CuMn5O12", "space_group": "C2/m", "property": "relaxed structure and formation energy", "method": {"name": "r²SCAN+U+rVV10 (U = 3 eV on Cu and 1.7 eV on Mn)", "program": "dft", "known_error": "On oxides, oxysalts and halides of mono- and divalent Cu in our tests, each left out of the fit of its elements' energies, it missed measured formation enthalpies by 0.02 eV per atom on average. Its competing phases and elements may have used any of our builds. Put on one zero, their energies agreed within 0.13 meV per atom in nine of ten, but about one magnetic run in fifty ended in another state."}, "notes": ["A learned potential took the relaxation's first steps, and DFT finished it. No distortion of lower symmetry was looked for, except any that an order of spins or orbitals brings, so the crystal may be unstable against one.", "The hull is built from a list of measured and predicted phases of these elements, in the same method. Most of those were relaxed by a learned potential and then loosely by DFT, which in a few left the potential's cell as it was.", "The energies of the metals with a U, and of O₂, F₂ and Cl₂, each have a shift that is fitted to measured formation enthalpies.", "A label such as Mn1 counts that element's sites, in the structure's order.", "The formation energy is relative to Cu's fitted energy, Mn's fitted energy and O₂'s fitted energy.", "Our list of phases has no other structure of this formula, so none was compared.", "In our tests on ten oxides and oxychlorides of divalent Cu, the gap in r²SCAN with a U missed measured ones by 0.4 eV on average, and was from 1.0 too narrow to 0.4 too wide.", "r²SCAN+U+rVV10 can choose the wrong magnetic order, or give one to a crystal that really has none.", "Where Cu is beyond divalent, the gap and the moments can be false: r²SCAN with a U gave both to LaCuO₃, whose films are paramagnetic metals (Wang et al., arXiv:2504.07369, 2025)."], "caution": "Some of these results are doubtful; see the notes after them.", "values": {"formation_energy_eV_per_atom": -1.481, "energy_above_hull_meV_per_atom": 150, "band_gap_eV": 0.46, "density_g_per_cm3": 4.71, "volume_Å3_per_atom": 10.39, "magnetic_order": "ferrimagnetic", "kind_of_order_is_decided_in_this_method": false, "net_moment_μB_per_formula_unit": 14.0, "dimensions_of_bonding": 2, "is_polar": false, "nearest_neighbours_Å": {"Cu–O": 1.86, "Mn–O": 1.89}, "neighbours": {"Cu": "6 O (2 at 1.86 and 4 at 1.96 Å) [CuO₆ octahedron, angles 82 to 98°]", "Mn1, Mn2 and Mn3": "6 O at 1.89 to 1.93 Å [MnO₆ octahedron, angles 82 to 98°]", "O1 and O3": "3 Mn at 1.90 to 1.91 Å", "O2 and O4": "1 Cu at 1.86 to 1.96 Å and 2 Mn at 1.89 to 1.93 Å"}, "shortest_distances_of_other_pairs_Å": {"Mn–Mn": 2.84, "Cu–Mn": 2.86}, "lowest_mixture_of_other_formulas": [{"formula": "MnO2", "space_group": "P4_2/mnm", "share_of_atoms": 0.833, "formation_energy_eV_per_atom": -1.849, "structure_is_from": "the Materials Project"}, {"formula": "CuO", "space_group": "C2/c", "share_of_atoms": 0.111, "formation_energy_eV_per_atom": -0.818, "structure_is_from": "the Materials Project"}, {"formula": "O2", "share_of_atoms": 0.056}], "energy_above_that_mixture_meV_per_atom": 150}, "structure": {"cell": {"a": 4.944, "b": 8.629, "c": 8.902, "beta": 80.04}, "sites": [["Cu", "2a", 0, 0, 0], ["Mn", "2d", 0, 0.5, 0.5], ["Mn", "4g", 0, 0.3314, 0], ["Mn", "4h", 0, 0.1665, 0.5], ["O", "4i", 0.1326, 0, 0.6076], ["O", "4i", 0.2926, 0, 0.1057], ["O", "8j", 0.1327, 0.3335, 0.6078], ["O", "8j", 0.2071, 0.1712, 0.8897]], "relaxed_in": "r²SCAN+U+rVV10 (U = 3 eV on Cu and 1.7 eV on Mn)", "before_relaxation": {"source": "a calculated one from the Alexandria database", "space_group": "C2/m", "cell": {"a": 5.061, "b": 8.803, "c": 10.046, "beta": 90.21}, "sites": [["Cu", "2a", 0, 0, 0], ["Mn", "2d", 0, 0.5, 0.5], ["Mn", "4g", 0, 0.332, 0], ["Mn", "4h", 0, 0.1667, 0.5], ["O", "4i", 0.1672, 0, 0.5954], ["O", "4i", 0.3282, 0, 0.0933], ["O", "8j", 0.1671, 0.3333, 0.5954], ["O", "8j", 0.168, 0.17, 0.9027]]}}, "notes_on_the_results": {"notes": ["Through its 6 O, Cu shares edges with 6 Mn. Through their 6 O, Mn1 and Mn3 each share edges with 6 Mn. Through its 6 O, Mn2 shares edges with 3 Cu and 3 Mn.", "The strongest bonds, judged by their lengths, form layers, and the shortest contact between those is O–O at 2.95 Å.", "The magnetic order is undecided, since the lowest states are too close to rank with confidence.", "Occupations of the d shells' natural orbitals, out of 1 for each spin, with U = 3 eV on Cu and 1.7 eV on Mn: Cu, majority 1.00, 0.99 × 3, 0.70 and minority 1.00, 0.99 × 2, 0.72, 0.68; Mn1, majority 0.99 × 3, 0.52, 0.51 and minority 0.32 × 2, 0.11 × 2, 0.10; Mn2, majority 0.99 × 2, 0.98, 0.52 × 2 and minority 0.33, 0.32, 0.12, 0.11, 0.10; Mn3, majority 0.99 × 3, 0.52, 0.51 and minority 0.32 × 2, 0.11 × 2, 0.10.", "The electrons with a U may settle in several states, and this is the lowest that a search found in this cell.", "Whether the band gap is direct is left open, since the calculated cell is nearly 3 copies of a smaller one, whose bands it folds together."]}, "run_times": {"relaxation_and_ground_state": ["The learned potential PET-OMat, first guess at the structure, which DFT may not use (18 atoms): 13 s on 4 vCPUs (AMD EPYC).", "r²SCAN+U+rVV10 single point, 70 runs (spin-polarised): from 7 s (18 atoms, 48 k-points) to 41 s (36 atoms, 54 k-points, light settings) on 16 vCPUs (AMD EPYC), summing to 19 min.", "r²SCAN+U+rVV10 single point, 7 runs (18 atoms, light settings): from 10 s to 29 s (both of those: 30 k-points, spin-polarised) on 4 vCPUs (AMD EPYC), summing to 2.1 min.", "r²SCAN+U+rVV10 search for the lowest filling of the orbitals, 2 runs (18 atoms, spin-polarised, light settings): 23 s (18 k-points) and 59 s (12 k-points) on 4 vCPUs (AMD EPYC).", "r²SCAN+U+rVV10 single point, 4 runs (18 atoms, 48 k-points, spin-polarised): 30 to 34 s each on 16 vCPUs (AMD EPYC), summing to 2.1 min.", "r²SCAN+U+rVV10 relaxation, 9 runs (spin-polarised): from 15 s (18 atoms, 108 k-points, 2 steps) to 79 s (36 atoms, 60 k-points, 9 steps) on 16 vCPUs (AMD EPYC), summing to 6.2 min.", "r²SCAN+U+rVV10 single point with band energies, 3 runs (18 atoms, 240 k-points, spin-polarised): from 27 s (bands at 9 k-points) to 38 s (bands at 226 k-points) on 16 vCPUs (AMD EPYC), summing to 95 s.", "Together these used 8.0 vCPU-hours."]}}